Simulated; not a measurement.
{"formula": "YTiSi", "space_group": "P4/nmm", "property": "surface energy and work function", "of": {"face": "(1 0 1)", "termination": "Si, with Ti at 0.84 Å beneath it as cut"}, "method": {"name": "r²SCAN on a slab", "program": "dft", "known_error": "In our r²SCAN tests on four faces of Fe and Ni, work functions were 0.25 to 1.0 eV too low, and Fe's mean surface energy matched measurement; other magnets' are untested."}, "notes": ["The slab was started in the crystal's magnetic order, and no other was tried at the face.", "The surface stress is rough: in our test on one face of a metal, it went from 0.8 to 1.9 N/m with the mesh and the thickness.", "The moments are sizes, for each element's outermost atoms, however deep those lie. Each is within a sphere whose radius is about 0.4 of its atom's shortest bond, so a change in that bond at the face changes the value by that alone.", "The cut parts a slightly buckled plane of atoms, and a face that ends in the whole plane can have very different values.", "The slab is bare and stoichiometric. A learned potential (PET-OMat) chose its cut and starting positions, from which r²SCAN relaxed it. A reconstruction may have been missed, and no other thickness was tried.", "The remaining notes are on the crystal's structure and ground state.", "r²SCAN can give a metal moments that are too large, or that the real one lacks, and can choose the wrong order."], "values": {"surface_energy_J_per_m2": 1.73, "work_function_eV": 4.5, "tensile_surface_stress_averaged_over_directions_N_per_m": 0.5, "outer_atoms_move_out_from_slab_middle_A": {"Si": -0.2}, "moment_within_spheres_of_topmost_atoms_μB": {"Ti": 0.57}, "their_moment_within_spheres_in_the_crystal_μB": {"Ti": 0.7}}, "structure": {"origin_choice": 2, "cell": {"a": 4.021, "c": 7.678}, "sites": [["Y", "2c", 0.25, 0.25, 0.3485], ["Ti", "2a", 0.75, 0.25, 0], ["Si", "2c", 0.25, 0.25, 0.7644]], "relaxed_in": "r²SCAN", "starting_structure": "a calculated one from the Materials Project", "slab": {"atoms": 18, "thickness_A": 10.7, "surface_cell": {"a": 4.02, "b": 8.67, "gamma": 90.0}}}, "ground_state": {"method": "r²SCAN", "program": "dft", "energy_above_hull_meV_per_atom": 0, "magnetic_order": "ferromagnetic"}, "notes_on_the_results": {"notes": ["The cut breaks 17.2 Y–Si (2.97 to 3.19 Å), 5.7 Ti–Si (2.70 Å), 5.7 Ti–Ti (2.84 Å), 5.7 Y–Ti (3.35 Å) and 5.7 Y–Y (3.67 Å) bonds per nm², for the two new faces together."]}, "run_times": {"this_property": ["The learned potential PET-OMat, first guess at the structure, which DFT may not use (6 atoms): 6 s on 4 vCPUs (AMD EPYC).", "The learned potential PET-OMat, screening and relaxations of candidate slabs, 3 runs (at most 96 atoms): from 26 s (1 face) to 2.0 min (12 faces) on 16 vCPUs (AMD EPYC), summing to 3.1 min.", "r²SCAN relaxation in a fixed cell, 3 runs (spin-polarised, cell with vacuum): from 15 s (12 atoms, 81 k-points, 4 steps) to 34 s (18 atoms, 45 k-points, 5 steps) on 16 vCPUs (AMD EPYC), summing to 80 s.", "r²SCAN single point, 6 runs (spin-polarised): from 18 s (6 atoms, 1,764 k-points) to 67 s (18 atoms, 98 k-points, cell with vacuum) on 16 vCPUs (AMD EPYC), summing to 4.2 min.", "Together these used 2.3 vCPU-hours.", "These runs were for 3 cuts of its faces together."]}}